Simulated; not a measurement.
{"formula": "TaN", "space_group": "P-6m2", "property": "Seebeck coefficient against doping and temperature", "of": {"carriers": "electrons"}, "method": {"name": "Boltzmann equation at a constant relaxation time, on HSE06's bands with spin–orbit coupling, as our own script fitted them to its levels and r²SCAN's", "program": "The DFT code and BoltzTraP2 26.3.1", "known_error": "In our tests on five undoped semimetals at 300 K, it had the wrong sign in two, and missed the measured coefficients by 8 to 79 μV/K, while it gave another, Fe₂VAl, a false gap of about 1 eV. In later tests with the DFT code on ScAs and WSi₂, whose bands overlap by over 1 eV, it had the right signs, and missed their small coefficients by up to 7 μV/K. Our only test on a doped crystal whose bands overlap by over 0.1 eV in r²SCAN was Cu₃SbSe₄, which is really a semiconductor, and there it missed measured coefficients by up to 370 μV/K."}, "notes": ["BoltzTraP2 interpolated the bands from 345 k-points that symmetry leaves distinct, and misses further points near the edges by about 5 meV.", "Each mass is that of one parabolic band with as many electrons and the same conductivity or Seebeck coefficient. Those are of the electrons alone, and count the undoped crystal's own among them.", "The values without an axis are for grains of all orientations side by side.", "While one sign of carrier conducts, the coefficient depends on how the relaxation time changes with energy, and not on its length. The second set of values has scattering in proportion to the density of states, which in doped crystals missed measurements by more, nearly always falling short, and sometimes had the wrong sign. Among undoped semimetals it had the measured sign in CoSi, NbP, NbAs, TaAs and ScAs, but on r²SCAN's bands not in Fe₂VAl.", "Doping only moves the Fermi level in the static crystal's bands, which is crude at 10²¹ per cm³. Phonon drag and polarons are left out, and whether the crystal can be so doped or so heated isn't calculated.", "The remaining notes are on the crystal's structure and ground state.", "A real form can lie above another if it is made at high pressure or temperature. DFT can also misrank two forms, as r²SCAN puts rutile above anatase, and hcp Co above bcc."], "caution": "Some of these results are doubtful; see the notes after them.", "values": {"net_doping_per_cm3": [1e+18, 1e+19, 1e+20, 1e+21], "seebeck_coefficient_microvolt_per_K": {"300 K": [0, -20, -105, -38], "600 K": [28, 13, -92, -75], "900 K": [50, 40, -52, -102]}, "seebeck_coefficient_with_scattering_by_density_of_states_microvolt_per_K": {"300 K": [34, 48, 129, -38], "600 K": [23, 29, 74, -29], "900 K": [22, 25, 52, 6]}, "seebeck_coefficient_by_axis_microvolt_per_K": {"a": {"300 K": [-12, -39, -123, -38], "600 K": [16, -2, -114, -74], "900 K": [40, 28, -74, -100]}, "c": {"300 K": [23, 17, -47, -38], "600 K": [53, 46, -26, -81], "900 K": [71, 67, 6, -109]}}, "conductivity_over_relaxation_time_1e18_per_ohm_m_s": {"300 K": [3.2, 3.2, 4.8, 30], "600 K": [5.4, 5.2, 5.9, 30], "900 K": [8.4, 8.2, 7.9, 31]}, "conductivity_over_relaxation_time_by_axis_1e18_per_ohm_m_s": {"a": {"300 K": [3.1, 3.2, 5.5, 37], "600 K": [5.4, 5.3, 6.6, 37], "900 K": [8.7, 8.5, 8.7, 38]}, "c": {"300 K": [3.4, 3.2, 3.3, 15], "600 K": [5.3, 5.0, 4.5, 16], "900 K": [7.8, 7.5, 6.3, 17]}}, "undoped_seebeck_coefficient_microvolt_per_K": {"300 K": 2, "600 K": 30, "900 K": 51}, "undoped_seebeck_coefficient_with_scattering_by_density_of_states_microvolt_per_K": {"300 K": 32, "600 K": 23, "900 K": 22}, "undoped_seebeck_coefficient_by_axis_microvolt_per_K": {"a": {"300 K": -9, "600 K": 18, "900 K": 41}, "c": {"300 K": 24, "600 K": 54, "900 K": 72}}, "undoped_conductivity_over_relaxation_time_1e18_per_ohm_m_s": {"300 K": 3.2, "600 K": 5.4, "900 K": 8.4}, "undoped_conductivity_over_relaxation_time_by_axis_1e18_per_ohm_m_s": {"a": {"300 K": 3.2, "600 K": 5.4, "900 K": 8.7}, "c": {"300 K": 3.4, "600 K": 5.3, "900 K": 7.8}}, "undoped_carriers_of_each_sign_per_cm3": {"300 K": 1.1e+19, "600 K": 2.3e+19, "900 K": 4.2e+19}, "fermi_level_above_the_conduction_band_bottom_eV": {"300 K": [-0.04, -0.03, 0.02, 0.2], "600 K": [-0.11, -0.09, -0.02, 0.2], "900 K": [-0.15, -0.14, -0.07, 0.2]}, "conductivity_mass_in_electron_masses": {"300 K": [0.96, 0.97, 0.98, 0.95], "600 K": [0.97, 0.97, 0.97, 0.94], "900 K": [0.96, 0.96, 0.96, 0.92]}, "seebeck_mass_in_electron_masses": {"300 K": [2.3, 2.3, 2.2, 1.3], "600 K": [1.9, 1.8, 1.8, 1.4], "900 K": [1.6, 1.6, 1.6, 1.3]}, "highest_power_factor_over_relaxation_time_1e10_W_per_m_K2_s": {"300 K": 8.8, "600 K": 20, "900 K": 32}, "doping_at_that_power_factor_per_cm3": {"300 K": 3e+20, "600 K": 5e+20, "900 K": 9e+20}, "seebeck_coefficient_at_that_power_factor_microvolt_per_K": {"300 K": -95, "600 K": -108, "900 K": -108}, "with_a_coefficient_of_at_least_100_microvolt_per_K": {"highest_power_factor_over_relaxation_time_1e10_W_per_m_K2_s": {"300 K": 8.7}, "doping_at_that_power_factor_per_cm3": {"300 K": 3e+20}, "seebeck_coefficient_at_that_power_factor_microvolt_per_K": {"300 K": -100}}, "overlap_of_these_bands_eV": 0.18}, "structure": {"cell": {"a": 2.936, "c": 2.885}, "sites": [["Ta", "1a", 0, 0, 0], ["N", "1d", "1/3", "2/3", 0.5]], "relaxed_in": "r²SCAN", "starting_structure": "a measured one from the Crystallography Open Database"}, "ground_state": {"method": "r²SCAN", "program": "dft", "energy_above_hull_meV_per_atom": 22, "magnetic_order": "none"}, "notes_on_the_results": {"notes": ["The bands are r²SCAN's, corrected by a fit to HSE06's own levels at 100 k-points. Near the edges the fit misses a point that is left out of it by about 12 meV, on average.", "The bands have an overlap of 0.18 eV, against an overlap of 0.23 eV in r²SCAN with spin–orbit coupling. A narrow gap or an overlap can change much with the method, and these results with it.", "Within 0.3 eV of their bottom, the conduction bands have minima at a point near k = (0, 0, 0.29) (2 valleys, with one spin), at a point near k = (0.03, 0.03, 0.5) (one valley, with one spin, 0.02 eV higher) and at a point near k = (0.05, 0, 0.5) (one valley, with one spin, 0.03 eV higher). Here k is in the reciprocal axes of the conventional cell. Valleys with a barrier of under 15 meV between them count as one. Where the coupling parts the spins, a valley that is named for a point may lie beside it.", "If the real crystal has a gap, even HSE06 may leave it too narrow or closed, since the structure was relaxed without one, which can move the bonds that set it.", "The undoped crystal's own electrons and holes change the coefficient by 10 μV/K or more up to 10²⁰ per cm³ at 300 K, up to 10²⁰ at 600 K and up to 10²⁰ at 900 K, and the second set's often at heavier doping and lower temperature too. Those values, of which some even have their sign reversed, hang on the overlap, and on giving electrons and holes the same relaxation time.", "The undoped values hang on the overlap, and the coefficient above all on the assumption that electrons and holes have the same relaxation time.", "The highest power factor is sought among the dopings of 10¹⁷ to 10²¹ per cm³ that give the coefficient the carriers' own sign, and leave the Fermi level within 0.5 eV of the overlap. At 300 K its coefficient is under 100 μV/K in size, so the carriers' own conduction of heat would leave a poor thermoelectric.", "The remaining notes are on the crystal's structure and ground state.", "The crystal lies 22 meV per atom above another structure of this formula, a measured one (COD 2106407) in space group P-62m."]}, "run_times": {"this_property": ["r²SCAN+SOC single point with band energies, 5 runs (2 atoms, 14×14×14 k-mesh): from 9 s (bands at 8 k-points) to 15 s (bands at 162 k-points) on 4 vCPUs (AMD EPYC), summing to 62 s.", "Gaussian-process model of a hybrid's correction to the bands, 4 runs: 1 to 2 s each on 4 vCPUs (Intel Xeon), summing to 5 s.", "HSE06+SOC single point with band energies, 3 runs (2 atoms, 7×7×7 k-mesh, light settings): from 83 s (bands at 20 k-points) to 99 s (bands at 28 k-points) on 16 vCPUs, summing to 4.5 min.", "BoltzTraP2, band interpolation and Boltzmann transport (2 atoms, 6 bands, 345 irreducible k-points): 16 s on 4 vCPUs (Intel Xeon).", "BoltzTraP2, band interpolation and search for valleys (2 atoms, 6 bands, 345 irreducible k-points): 12 s on 4 vCPUs (Intel Xeon).", "Together these used 78 vCPU-minutes."]}}